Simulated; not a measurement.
{"formula": "(NH4)2VOF4", "space_group": "Pna2_1", "property": "electric field gradients and quadrupole couplings", "method": {"name": "r²SCAN+U+rVV10 (U = 1 eV on V)", "program": "dft", "known_error": "In our tests on 74 crystals, none a known magnet or with a U, 83 quadrupole couplings lay typically 10% from the measured ones, but small ones can be far off, and in four salts with nearly degenerate d orbitals Fe's Mössbauer splittings were mostly 1.6 to 3 times too large."}, "notes": ["The gradients are for atoms at rest. Vzz is the tensor's principal value of largest size. A coupling is the size of eQVzz/h, for the isotope's tabulated quadrupole moment Q (Stone, IAEA, INDC(NDS)-0833, 2021). A site's number counts its element's sites in the structure's order.", "The gradients are those of the magnetic state, whose order, uneven filling of the orbitals or slight distortion can give a site a gradient or an asymmetry that the structure's symmetry forbids. Where it makes a site's atoms differ, the largest is given. An NQR line leaves out the hyperfine field of that order, which would split it.", "Our tests had no ²H, and no ¹⁴N in a molecule. Where water or a CH₃, NH₃ or NH₄ group turns, a measured coupling is an average, and can be far smaller.", "The remaining notes are on the crystal's structure and ground state.", "r²SCAN+U+rVV10 can choose the wrong magnetic order, or give one to a crystal that really has none.", "A U can give moments to a compound with one d electron that really has none, as it does the metal SrVO₃, and VO₂, whose ions really pair."], "caution": "The crystal's structure or ground state is in some doubt; see the notes after the results.", "structure": {"cell": {"a": 7.562, "b": 11.701, "c": 5.7}, "sites": [["N", "4a", 0.0079, 0.233, 0], ["N", "4a", 0.1599, 0.4103, 0.4927], ["H", "4a", 0.0259, 0.7784, 0.6734], ["H", "4a", 0.0384, 0.1555, 0.9281], ["H", "4a", 0.0483, 0.3685, 0.5475], ["H", "4a", 0.092, 0.7282, 0.4069], ["H", "4a", 0.1138, 0.2876, -0.0068], ["H", "4a", 0.1531, 0.4236, 0.3149], ["H", "4a", 0.1735, 0.488, 0.5783], ["H", "4a", 0.2286, 0.8621, 1.0232], ["V", "4a", 0.1683, 0.0709, 0.5145], ["O", "4a", 0.2006, 0.6333, 0.1984], ["F", "4a", -0.0028, 0.1898, 0.4701], ["F", "4a", 0.0055, 1.0112, 0.7554], ["F", "4a", 0.2118, 0.6107, 0.7331], ["F", "4a", 0.221, 0.4229, 1.0037]], "relaxed_in": "r²SCAN+U+rVV10 (U = 1 eV on V)", "starting_structure": "a calculated one from the Materials Project"}, "values": {"sites": {"N1": {"Vzz_1e21_V_per_m2": 0.48, "asymmetry": 0.69, "isotope": "14N", "quadrupole_coupling_size_MHz": 0.239, "highest_NQR_line_MHz": 0.221}, "N2": {"Vzz_1e21_V_per_m2": -0.6, "asymmetry": 0.26, "isotope": "14N", "quadrupole_coupling_size_MHz": 0.295, "highest_NQR_line_MHz": 0.24}, "H1": {"Vzz_1e21_V_per_m2": 2.79, "asymmetry": 0.02, "isotope": "2H", "quadrupole_coupling_size_MHz": 0.193, "highest_NQR_line_MHz": 0.146}, "H2": {"Vzz_1e21_V_per_m2": 3.16, "asymmetry": 0.02, "isotope": "2H", "quadrupole_coupling_size_MHz": 0.218, "highest_NQR_line_MHz": 0.165}, "H3": {"Vzz_1e21_V_per_m2": 3.07, "asymmetry": 0.03, "isotope": "2H", "quadrupole_coupling_size_MHz": 0.212, "highest_NQR_line_MHz": 0.161}, "H4": {"Vzz_1e21_V_per_m2": 2.86, "asymmetry": 0.02, "isotope": "2H", "quadrupole_coupling_size_MHz": 0.197, "highest_NQR_line_MHz": 0.149}, "H5": {"Vzz_1e21_V_per_m2": 2.99, "asymmetry": 0.02, "isotope": "2H", "quadrupole_coupling_size_MHz": 0.207, "highest_NQR_line_MHz": 0.156}, "H6": {"Vzz_1e21_V_per_m2": 2.96, "asymmetry": 0.02, "isotope": "2H", "quadrupole_coupling_size_MHz": 0.205, "highest_NQR_line_MHz": 0.155}, "H7": {"Vzz_1e21_V_per_m2": 2.57, "asymmetry": 0.01, "isotope": "2H", "quadrupole_coupling_size_MHz": 0.177, "highest_NQR_line_MHz": 0.133}, "H8": {"Vzz_1e21_V_per_m2": 2.89, "asymmetry": 0.0, "isotope": "2H", "quadrupole_coupling_size_MHz": 0.2, "highest_NQR_line_MHz": 0.15}, "V": {"Vzz_1e21_V_per_m2": 6.01, "asymmetry": 0.17, "Vzz_axis": "towards a neighbouring O", "isotope": "51V", "quadrupole_coupling_size_MHz": 7.56, "highest_NQR_line_MHz": 1.61}, "O": {"Vzz_1e21_V_per_m2": -1.12, "asymmetry": 0.41, "isotope": "17O", "quadrupole_coupling_size_MHz": 0.692, "highest_NQR_line_MHz": 0.201}, "F1": {"Vzz_1e21_V_per_m2": 6.5, "asymmetry": 0.06}, "F2": {"Vzz_1e21_V_per_m2": 9.24, "asymmetry": 0.29}, "F3": {"Vzz_1e21_V_per_m2": 6.99, "asymmetry": 0.26}, "F4": {"Vzz_1e21_V_per_m2": 7.64, "asymmetry": 0.38}}}, "ground_state": {"method": "r²SCAN+U+rVV10", "program": "dft", "energy_above_hull_meV_per_atom": 8, "magnetic_order": "ferromagnetic", "kind_of_order_is_decided_in_this_method": false}, "notes_on_the_results": {"notes": ["By Löwdin's projections, V's d orbitals hold 3.13 electrons, and dxy + dx²−y² − (dxz + dyz)/2 − dz² is +0.34, with z along the axis of Vzz. These counts move charge from anions to cations, so they compare only between sites with like neighbours, and to about 0.03 electron. A positive imbalance makes Vzz more positive, but uneven p orbitals, which aren't counted, often outweigh it.", "The remaining notes are on the crystal's structure and ground state.", "The magnetic order is undecided, since the lowest states are too close to rank with confidence.", "The electrons with a U may settle in several states, and this is the lowest that a search found in this cell."]}, "run_times": {"this_property": ["r²SCAN+U+rVV10 single point with electric field gradients (64 atoms, 80 k-points, spin-polarised): 2.2 min on 16 vCPUs (AMD EPYC).", "r²SCAN+U+rVV10 single point (64 atoms, 80 k-points, spin-polarised): 2.7 min on 16 vCPUs (AMD EPYC).", "Together these used 78 vCPU-minutes."]}}